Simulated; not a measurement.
{"formula": "Na4Sn4(C2O4)3F6", "space_group": "P-1", "property": "refractive index and optical absorption", "method": {"name": "r²SCAN by independent particles, moved to HSE06's gap, without excitons, local fields, phonons or spin–orbit coupling", "program": "dft", "known_error": "In our tests on 54 crystals with direct gaps over 1.2 eV, it missed the refractive index measured below the gap by 3% on average, while Abbe numbers were about a quarter too high, and absorption near the edge was often only half the measured."}, "notes": ["Local fields, which are strong in a molecule or a molecular ion, would lower the index most along its bonds, and can halve the birefringence, though they hardly changed a carbonate's.", "The onsets share the error of HSE06's gap. In our tests on 31 oxides and halides of Zn, Cd, Ga, In, Ge, Sn or Sb, HSE06's gap was nearly always narrower than the measured one, by 0.55 eV on average.", "Coordinates of k are in the reciprocal axes of the conventional cell.", "The remaining notes are on the crystal's structure and ground state.", "The gap in r²SCAN is typically 20 to 30% too narrow, by our tests."], "structure": {"cell": {"a": 5.979, "b": 8.754, "c": 9.195, "alpha": 68.66, "beta": 81.16, "gamma": 83.06}, "sites": [["Na", "2i", 0.1471, 0.2584, 0.129], ["Na", "2i", 0.2815, 0.9498, 0.9295], ["Sn", "2i", 0.1512, 0.4276, 0.6889], ["Sn", "2i", 0.1723, 0.8586, 0.3695], ["C", "2i", 0.4041, 0.5023, 0.2209], ["C", "2i", 0.4038, 0.6038, 0.8393], ["C", "2i", 0.4164, 0.0774, 0.483], ["O", "2i", 0.2057, 0.4792, 0.2104], ["O", "2i", 0.2019, 0.578, 0.8286], ["O", "2i", 0.2483, 0.0791, 0.4133], ["O", "2i", 0.4575, 0.1897, 0.5252], ["O", "2i", 0.4639, 0.6026, 0.274], ["O", "2i", 0.4548, 0.7025, 0.8941], ["F", "2i", 0.0663, 0.9588, 0.7512], ["F", "2i", 0.1108, 0.2253, 0.8946], ["F", "2i", 0.3644, 0.9645, 0.1568]], "relaxed_in": "r²SCAN", "starting_structure": "a measured one from the Crystallography Open Database"}, "values": {"refractive_index_at_long_wavelengths": 1.77, "electronic_permittivity": 3.15, "refractive_index_at_589_nm": 1.82, "refractive_index_at_589_nm_by_polarisation": {"at 36° from c": 1.67, "at 48° from b": 1.76, "at 42° from b": 2.04}, "birefringence_at_long_wavelengths": 0.314, "birefringence_at_589_nm": 0.363, "abbe_number": 19, "onset_of_direct_absorption_at_1_per_μm_eV": 3.51, "onset_above_band_gap_eV": 0.15, "onset_of_direct_absorption_at_10_per_μm_eV": 4.83, "direct_absorption_at_589_nm_per_μm": 0, "efficiency_of_an_ideal_solar_cell_0.5_μm_thick_by_direct_absorption_percent": 1.3}, "ground_state": {"method": "r²SCAN", "program": "dft", "energy_above_hull_meV_per_atom": 114, "magnetic_order": "none"}, "notes_on_the_results": {"notes": ["Every transition is moved up by 0.79 eV, which makes the least direct gap 3.35 eV, as in HSE06. That is also its band gap.", "The transition across r²SCAN's least direct gap, at the zone-boundary point k = (0, 0.5, 0.5), is forbidden or nearly so: its Kane energy 2|p|²/m is under 0.01 eV. The first transition at that point whose mean Kane energy is 1 eV or more lies 1.64 eV higher.", "Some polarisation reaches 1 per μm at 3.47 eV, and at 3.97 eV all of them do, a spread of 0.49 eV. The first polarisation lies at 16° from a and the last nearly perpendicular to the ab plane, 84° apart.", "Up to 10 eV, the mean ε₂, smoothed by 0.1 eV, has 5 peaks, of which the lowest in energy and the most prominent are 0.76 at 4.1 eV, 3.6 at 5.1 eV, 4.0 at 6.4 eV and 3.2 at 7.1 eV.", "The mean indices, the absorption, its onsets and the efficiency are from n and k averaged over the three principal polarisations, whose permittivities are the eigenvalues of the complex tensor. The electronic permittivity is the mean of those eigenvalues in the static limit, and so needn't be the mean index squared."]}, "run_times": {"this_property": ["HSE06 single point with band energies (32 atoms, 24 k-points, bands at 5 k-points): 49 s on 32 vCPUs (AMD EPYC).", "r²SCAN single point with independent-particle optics (32 atoms, 45 k-points, 210 bands, k·p interpolation between the k-points): 45 s on 16 vCPUs (AMD EPYC).", "r²SCAN single point with independent-particle optics (32 atoms, 45 k-points, 1 k-point for the optics, 50 empty bands): 20 s on 16 vCPUs (AMD EPYC).", "Together these used 43 vCPU-minutes."]}}